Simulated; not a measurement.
{"material": "amorphous SiO₂/largely crystalline HfO₂ with an oxide layer of 75% Ge and 25% Dy", "family": "dipole layers between amorphous silica and largely crystalline hafnia", "design": {"dopant": "Dy", "codopant": "Ge", "share": 75}, "added_cations_1e14_per_cm2": {"Dy": 1.81, "Ge": 5.44}, "method": "Learned potentials made this structure. NEP89 quenched the two films, and PET-MAD relaxed them, and then, with every mass set to 25 u, melted the middle of the stack at 5000 K, held it at 3200 K for 4.5 ps, cooled it to 1400 K in 9 ps and then to 100 K, and relaxed it. r²SCAN in our DFT code at 500 eV (PAW, Γ point, dipole correction) then relaxed it for up to 12 steps, towards 0.12 eV/Å. Atoms tagged 0 stayed where the potentials put them, and those tagged 2 moved as one body. The undoped stacks' and crystalline oxides' values were calculated beforehand in our DFT code, with the same PAW files. A threshold shift is the vacuum step of a blank, which is the same stack with a layer of HfO₂, less this stack's. The learned potential is poor for open 4f shells, so it melted Y in place of Dy, and only the DFT relaxation tells the two apart. There Dy is trivalent, with its 4f electrons held in the core, so their levels are left out of the gap.", "check_against_measurements": "This method missed its check: for six elements, differences between mean shifts were 0.32 V off, where 0.25 was allowed and predicting no change gives 0.44. That supports a large change's direction, and not its size. The other quantities are unchecked. Measured with Dy alone, in other stacks: about −0.25 V from a 1 nm cap, of which an unknown share reached the interface (Van Elshocht et al., Journal of Vacuum Science and Technology B 27, 209, 2009). No measured shift was compared for Ge.", "limits": "There is no silicon channel, gate metal or fixed charge, and the layer was put at the interface by hand. The potentials have no explicit long-range electrostatics. PET-MAD's energies favour large dipoles more than r²SCAN's do, so it probably exaggerates differences between layers. The slab's free faces can set its gap. The melt's height is fixed by an assumed volume for each oxide, which the added thickness mostly repeats.", "note": "This is one small glass. Its step scatters from glass to glass by 0.6 to 1.2 V, depending on the layer, so only the mean of many is a prediction. A state's shares are as our DFT code divides it among the atoms, and another division would give other shares.", "caution": "Some of these results are doubtful; see the notes after them.", "zero_of_the_shifts": "The blank only adds HfO₂ to HfO₂, which should shift nothing, yet its vacuum step lies 0.26 ± 0.05 V from that of the stack with no layer, for an unknown cause. So the zero of these shifts is unsure by about that much, and those from the blank were mostly more negative than the measured ones. This layer's mean shift is negative from the blank and positive from the stack with no layer, so the calculation doesn't show which way it moves a threshold.", "threshold_shift_of_all_cells_V": {"mean": -0.14, "standard_error": 0.072, "cells": 127, "mean_from_the_stack_with_no_layer": 0.128}, "r2SCAN": {"vacuum_step_hafnia_less_silica_eV": -1.917, "slab_gap_eV": 3.69, "highest_filled_state_shares": {"O": 0.94, "Si": 0.0, "Hf": 0.04, "Ge": 0.0, "Dy": 0.02}, "lowest_empty_state_shares": {"O": 0.58, "Si": 0.02, "Hf": 0.01, "Ge": 0.38, "Dy": 0.01}, "threshold_shift_V": 0.688, "largest_force_left_eV_per_angstrom": 0.147, "dopants": {"Dy": {"effective_coordination_number": 5.0, "oxygen_bond_angstrom": 2.268, "share_of_its_oxygens_on_Si": 0.0, "share_of_its_oxygens_on_Hf": 0.83}, "Ge": {"effective_coordination_number": 3.79, "oxygen_bond_angstrom": 1.746, "share_of_its_oxygens_on_Si": 0.29, "share_of_its_oxygens_on_Hf": 0.24}}, "Si_O_Si_bridges": 44, "oxygens_on_one_Si": 8, "O_O_bonds": 0}, "structure_from_the_learned_potentials": {"cell_angstrom": [10.5, 10.5, 29.0], "elements": "O Si O O Si Si O O O O O Si O Si O Si O O Si O O O O Si Si O Si O Si O Si O O O Si Si O O Si O O O Si O Si O Si Si Si O O O Si Si O O O Si O O O O O O O Si O O O O O O O O O Hf Hf O O O O O O O O Hf O O O O O O O Hf O O O O O O Hf Hf O O O O Hf O Hf Hf O O O Hf Hf O O O O Hf O O O Hf O Hf O O O Hf Hf Hf O Hf O Hf O Hf Hf Hf Hf O O Hf O O Ge O O Ge O O Ge O Ge O Ge Ge O Dy Dy O O O O O O", "tags": "10000011001001100010110110111100101010111001000100110000111000100000101021221112222212211222121221111221111112211112122111212222222222111122111111111111111111111111111", "positions_angstrom": [[8.188, 9.467, 9.437], [5.124, 1.172, 6.105], [5.323, 3.706, 8.443], [8.865, 1.651, 5.808], [7.66, 2.62, 6.327], [10.136, 1.412, 6.778], [9.081, 1.55, 14.39], [4.106, 0.454, 9.943], [8.237, 4.099, 6.075], [4.528, 6.225, 8.449], [10.448, 7.769, 12.623], [8.641, 9.618, 7.935], [7.549, 8.554, 5.084], [2.089, 3.042, 15.496], [0.965, 2.718, 14.368], [0.167, 6.698, 8.469], [8.772, 8.165, 7.233], [3.753, 8.69, 8.91], [2.976, 10.065, 9.286], [9.89, 0.076, 7.657], [9.889, 4.009, 10.11], [4.411, 0.492, 12.432], [0.75, 8.021, 7.673], [9.694, 8.006, 11.228], [10.372, 1.908, 13.501], [2.434, 0.303, 7.969], [7.155, 8.757, 10.442], [8.076, 7.801, 11.376], [2.499, 3.691, 10.842], [1.378, 4.49, 11.729], [5.025, 7.752, 8.494], [9.002, 6.321, 5.265], [6.088, 1.819, 10.236], [10.246, 2.674, 7.807], [0.458, 0.242, 11.049], [6.013, 2.256, 8.64], [0.657, 0.807, 12.564], [3.163, 4.462, 7.046], [0.099, 2.708, 9.4], [1.694, 2.759, 9.775], [6.337, 9.895, 11.222], [3.552, 1.296, 5.725], [1.809, 5.321, 6.744], [1.113, 6.658, 14.644], [9.44, 5.14, 6.293], [1.423, 5.681, 8.297], [2.34, 0.419, 6.359], [10.264, 4.237, 11.692], [8.935, 7.883, 5.625], [7.305, 10.165, 7.211], [1.788, 10.053, 10.394], [9.529, 5.346, 12.612], [4.047, 4.688, 8.438], [1.264, 8.144, 6.124], [5.156, 1.198, 7.743], [0.493, 4.634, 6.023], [6.151, 7.82, 9.627], [5.263, 0.594, 11.015], [10.196, 1.316, 10.096], [9.471, 5.82, 7.771], [0.996, 1.225, 5.954], [10.416, 8.448, 5.22], [9.753, 2.894, 12.379], [2.024, 6.709, 5.877], [6.22, 2.295, 5.615], [6.49, 9.203, 6.162], [7.465, 2.416, 7.931], [5.609, 8.139, 7.018], [10.28, 7.132, 9.978], [2.268, 9.375, 5.837], [3.382, 4.614, 9.898], [5.518, 10.246, 5.428], [4.5, 4.997, 23.866], [3.212, 8.404, 19.805], [6.985, 10.246, 22.099], [8.46, 3.247, 23.486], [9.725, 6.763, 19.671], [5.731, 8.54, 20.278], [7.542, 4.104, 16.01], [1.735, 3.243, 22.1], [4.502, 8.495, 23.863], [6.982, 3.248, 22.103], [9.707, 3.255, 21.898], [4.503, 1.496, 23.863], [0.472, 10.25, 18.298], [5.87, 4.997, 22.393], [4.46, 10.248, 21.906], [4.265, 8.052, 12.636], [8.491, 8.387, 20.107], [1.735, 6.743, 22.102], [2.06, 1.491, 23.913], [9.755, 1.499, 23.852], [8.688, 7.318, 17.817], [0.621, 4.994, 22.385], [10.336, 8.871, 15.812], [7.314, 8.498, 23.914], [2.059, 4.991, 23.915], [0.123, 1.52, 20.205], [4.776, 9.872, 14.855], [3.224, 6.041, 18.565], [1.706, 1.555, 18.498], [0.624, 8.492, 22.383], [4.456, 6.749, 21.908], [3.098, 1.397, 20.078], [5.41, 4.938, 20.208], [0.285, 3.254, 18.209], [6.659, 1.402, 18.162], [7.282, 8.795, 16.43], [7.135, 8.604, 18.652], [0.625, 1.493, 22.382], [7.315, 1.496, 23.913], [2.951, 10.317, 18.197], [5.436, 3.088, 18.116], [9.695, 10.147, 19.828], [4.378, 3.093, 19.806], [2.06, 8.495, 23.914], [0.451, 5.058, 20.209], [6.984, 6.746, 22.104], [1.737, 10.244, 22.097], [1.6, 4.963, 18.102], [2.682, 3.454, 18.894], [5.87, 6.984, 18.179], [9.753, 4.999, 23.859], [7.392, 2.546, 14.897], [9.755, 8.495, 23.854], [8.461, 6.745, 23.487], [4.455, 3.252, 21.908], [9.707, 6.748, 21.898], [7.313, 4.996, 23.916], [3.205, 3.242, 23.492], [8.461, 10.245, 23.484], [5.872, 1.496, 22.392], [9.71, 10.247, 21.898], [3.207, 10.243, 23.489], [0.502, 8.518, 20.217], [9.585, 3.435, 19.74], [5.657, 1.401, 20.168], [4.558, 6.777, 19.751], [3.207, 6.742, 23.492], [5.873, 8.497, 22.391], [4.248, 10.221, 19.771], [5.575, 10.01, 18.174], [8.474, 5.197, 19.464], [1.754, 8.634, 18.422], [3.475, 2.88, 11.856], [3.53, 3.146, 14.726], [4.386, 3.427, 13.259], [2.532, 8.252, 16.508], [2.114, 1.862, 16.589], [3.869, 9.654, 13.445], [4.981, 6.754, 15.199], [9.908, 9.567, 11.102], [10.085, 6.528, 13.766], [0.668, 6.824, 18.201], [8.812, 7.988, 16.154], [4.391, 5.18, 12.773], [1.42, 8.339, 15.151], [4.562, 6.65, 13.593], [2.163, 9.348, 13.904], [4.908, 8.595, 16.432], [6.911, 4.771, 17.93], [8.742, 6.791, 14.858], [8.085, 10.492, 18.721], [7.99, 2.755, 18.786], [1.833, 4.471, 16.22], [6.006, 2.895, 13.467], [6.722, 1.348, 16.226]]}, "structure_after_r2SCAN": {"cell_angstrom": [10.5, 10.5, 29.0], "elements": "O Si O O Si Si O O O O O Si O Si O Si O O Si O O O O Si Si O Si O Si O Si O O O Si Si O O Si O O O Si O Si O Si Si Si O O O Si Si O O O Si O O O O O O O Si O O O O O O O O O Hf Hf O O O O O O O O Hf O O O O O O O Hf O O O O O O Hf Hf O O O O Hf O Hf Hf O O O Hf Hf O O O O Hf O O O Hf O Hf O O O Hf Hf Hf O Hf O Hf O Hf Hf Hf Hf O O Hf O O Ge O O Ge O O Ge O Ge O Ge Ge O Dy Dy O O O O O O", "tags": "10000011001001100010110110111100101010111001000100110000111000100000101021221112222212211222121221111221111112211112122111212222222222111122111111111111111111111111111", "positions_angstrom": [[8.244, 9.441, 9.448], [5.124, 1.172, 6.105], [5.323, 3.706, 8.443], [8.865, 1.651, 5.808], [7.66, 2.62, 6.327], [10.136, 1.412, 6.778], [9.476, 1.1, 14.392], [4.064, 0.452, 9.99], [8.237, 4.099, 6.075], [4.528, 6.225, 8.449], [10.501, 7.79, 12.68], [8.641, 9.618, 7.935], [7.549, 8.554, 5.084], [2.648, 2.624, 15.474], [1.36, 2.283, 14.552], [0.167, 6.698, 8.469], [8.772, 8.165, 7.233], [3.753, 8.69, 8.91], [2.979, 10.046, 9.273], [9.89, 0.076, 7.657], [10.118, 3.845, 10.207], [4.503, 0.404, 12.456], [0.75, 8.021, 7.673], [9.722, 7.986, 11.28], [10.732, 1.671, 13.58], [2.434, 0.303, 7.969], [7.194, 8.717, 10.43], [8.099, 7.768, 11.388], [2.737, 3.489, 10.812], [1.664, 4.102, 11.862], [5.025, 7.752, 8.494], [9.002, 6.321, 5.265], [6.12, 1.765, 10.207], [10.246, 2.674, 7.807], [0.535, 0.136, 11.021], [6.013, 2.256, 8.64], [0.973, 0.75, 12.456], [3.163, 4.462, 7.046], [0.267, 2.605, 9.373], [1.884, 2.601, 9.717], [6.357, 9.858, 11.181], [3.552, 1.296, 5.725], [1.809, 5.321, 6.744], [1.707, 6.468, 14.308], [9.44, 5.14, 6.293], [1.423, 5.681, 8.297], [2.34, 0.419, 6.359], [10.54, 4.021, 11.767], [8.935, 7.883, 5.625], [7.305, 10.165, 7.211], [1.764, 9.857, 10.311], [9.919, 5.34, 12.411], [4.047, 4.688, 8.438], [1.264, 8.144, 6.124], [5.156, 1.198, 7.743], [0.493, 4.634, 6.023], [6.181, 7.804, 9.599], [5.283, 0.564, 11.002], [10.313, 1.233, 10.071], [9.471, 5.82, 7.771], [0.996, 1.225, 5.954], [10.416, 8.448, 5.22], [9.998, 2.84, 12.7], [2.024, 6.709, 5.877], [6.22, 2.295, 5.615], [6.49, 9.203, 6.162], [7.465, 2.416, 7.931], [5.609, 8.139, 7.018], [10.301, 7.163, 9.982], [2.268, 9.375, 5.837], [3.37, 4.616, 9.889], [5.518, 10.246, 5.428], [5.416, 4.445, 23.869], [4.095, 7.945, 19.995], [7.901, 9.694, 22.102], [9.376, 2.695, 23.488], [10.544, 6.217, 19.676], [6.617, 7.986, 20.29], [8.151, 3.58, 15.987], [2.651, 2.691, 22.103], [5.418, 7.943, 23.866], [7.898, 2.696, 22.106], [10.623, 2.703, 21.901], [5.419, 0.944, 23.866], [1.498, 9.691, 18.343], [6.786, 4.445, 22.396], [5.376, 9.696, 21.909], [4.552, 7.876, 12.69], [9.383, 7.856, 20.073], [2.651, 6.191, 22.105], [2.976, 0.939, 23.916], [10.671, 0.946, 23.855], [9.376, 6.653, 17.799], [1.537, 4.442, 22.388], [10.901, 8.431, 15.878], [8.23, 7.946, 23.917], [2.975, 4.439, 23.918], [1.026, 0.965, 20.21], [5.314, 9.732, 14.763], [3.89, 5.89, 18.548], [2.564, 1.014, 18.415], [1.54, 7.94, 22.386], [5.372, 6.197, 21.91], [3.987, 0.859, 19.905], [6.234, 4.429, 20.203], [1.228, 2.675, 18.253], [7.598, 0.897, 18.164], [7.969, 8.311, 16.499], [7.958, 8.061, 18.651], [1.541, 0.941, 22.385], [8.231, 0.944, 23.916], [4.007, 9.572, 18.057], [6.387, 2.594, 18.171], [10.634, 9.586, 19.801], [5.293, 2.572, 19.802], [2.976, 7.942, 23.916], [1.359, 4.512, 20.189], [7.9, 6.194, 22.106], [2.653, 9.692, 22.1], [2.431, 4.479, 18.145], [3.667, 3.083, 18.854], [6.701, 6.409, 18.254], [10.669, 4.447, 23.862], [7.798, 2.088, 14.862], [10.671, 7.943, 23.857], [9.377, 6.193, 23.49], [5.371, 2.7, 21.911], [10.623, 6.195, 21.901], [8.229, 4.444, 23.919], [4.121, 2.69, 23.495], [9.377, 9.693, 23.486], [6.788, 0.944, 22.395], [10.626, 9.695, 21.901], [4.123, 9.69, 23.492], [1.403, 7.923, 20.215], [10.495, 2.87, 19.765], [6.576, 0.878, 20.188], [5.398, 6.283, 19.767], [4.123, 6.19, 23.495], [6.789, 7.945, 22.394], [5.156, 9.687, 19.773], [6.519, 9.543, 18.248], [9.351, 4.616, 19.569], [2.73, 7.919, 18.481], [3.932, 2.795, 11.674], [3.955, 2.8, 14.538], [4.846, 3.223, 13.138], [3.167, 7.785, 16.407], [2.921, 1.416, 16.527], [4.226, 9.507, 13.48], [5.617, 6.687, 15.173], [9.886, 9.572, 11.224], [10.575, 6.368, 13.643], [1.393, 6.29, 18.164], [9.455, 7.454, 16.191], [4.872, 5.01, 12.838], [1.976, 8.024, 15.159], [5.018, 6.503, 13.634], [2.558, 9.262, 14.041], [5.535, 8.563, 16.415], [7.806, 4.308, 17.967], [9.388, 6.265, 14.92], [9.033, 9.954, 18.696], [8.964, 2.239, 18.706], [2.463, 4.04, 16.246], [6.435, 2.618, 13.406], [7.297, 0.835, 16.245]]}, "notes_on_the_results": {"known_limit": "Where our DFT code holds a lanthanide's 4f shell in the core, it uses pslibrary's PAW files with an added f projector. That projector was set by agreement with VASP, so a repeat in VASP isn't wholly independent. "}, "run_times": ["melt and quench of 2 cells with the learned potential PET-MAD, 64 runs (167 atoms): 2,056 to 4,812 s each on 4 vCPUs (AMD EPYC, Intel Xeon).", "r²SCAN relaxation in our DFT code, 127 runs (167 atoms): 103 to 2,742 s each on 16 vCPUs (AMD EPYC, Intel Xeon).", "HSE06 single point in our DFT code, 4 runs (167 atoms): 572 to 2,752 s each on 16 vCPUs (AMD EPYC, Intel Xeon)."]}